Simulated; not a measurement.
{"formula": "InAsS3", "space_group": "Cmc2_1", "property": "point defect", "of": {"defect": "Gd on In's site"}, "method": {"name": "r²SCAN+rVV10 supercell at one k-point, searched from several starting structures in PBEsol, corrected for its size, and set against HSE06's band edges, with the 4f electrons of Gd held in the core, as many as Gd³⁺ has, but put in the valence for a final correction to the energy", "program": "VASP 6.6.1, with our DFT code for the band edges and the permittivity, and pydefect 0.10.1 for the correction", "known_error": "This sort of defect wasn't checked systematically, but donors' levels deeper than 0.1 eV were 0.4 eV from measured ones on average, and anion vacancies' 0.6 eV; any level at which the 4f shell of Gd gains or loses an electron is missing, and so is any charge that needs one; formation energies were 0.5 eV off for Schottky and Frenkel pairs, nearly all in halides, and a like calculation of neutral oxygen vacancies was 0.8 eV off. The correction for Gd's 4f electrons hasn't been checked against measurement."}, "notes": ["Charges from +2 to −2 were calculated, in a supercell of 50 atoms whose images lie 9.7 Å apart. There, at one mean-value k-point, away from Γ, VASP relaxed 17 defect structures with PBEsol, and then, with r²SCAN+rVV10, the best at each charge that the defect held. A relaxation stops, often at its first step in the second functional, once it is predicted to gain under 4 meV more in the first or 8 meV in the second, and that gain is counted. One that runs out of steps may have up to 50 meV left. The size correction (after Kumagai and Oba) uses a static permittivity of 8 to 96 by axis.", "The remaining notes are on the crystal's structure and ground state.", "The gap in r²SCAN+rVV10 is typically 20 to 30% too narrow, by our tests."], "caution": "Some of these results are doubtful; see the notes after them.", "values": {"host_band_gap_eV": 1.5, "stable_charges": [0, -2], "transition_levels": [{"charges": "0/-2", "above_valence_band_eV": 1.42, "below_conduction_band_eV": 0.08}], "formation_energy_with_fermi_level_at_valence_band_top_eV": {"+2": null, "0": 0.74, "-1": 2.51, "-2": 3.57}, "formation_energy_with_fermi_level_in_mid_gap_eV": 0.74, "growth_for_these_energies": {"favours_the_defect": "most", "chemical_potentials_from_elements_at_0_K_eV": {"Gd": -5.71, "In": -1.62}, "in_equilibrium_with": ["the phases into which the crystal would decompose, in its place", "solid In₂S₃ from the Materials Project", "solid Gd₃InS₆ from the Materials Project"]}, "capture_of_a_carrier": {"charge_before": -2, "captures": "hole", "zero_phonon_line_eV": 1.06, "relaxation_energy_eV": 0.6, "mean_phonon_energy_meV": 20, "huang_rhys_factor": 30.0, "classical_barrier_to_nonradiative_capture_eV": 0.09, "emission_peak_if_radiative_eV": 0.46, "emission_width_at_300_K_eV": 0.42}}, "structure": {"cell": {"a": 3.692, "b": 18.704, "c": 6.313}, "sites": [["In", "4a", 0, 0.164, 0], ["As", "4a", 0, 0.3546, 0.001], ["S", "4a", 0, 0.0803, 0.3419], ["S", "4a", 0, 0.2505, 0.6501], ["S", "4a", 0, 0.4137, 0.3225]], "relaxed_in": "r²SCAN+rVV10", "starting_structure": "a calculated one from the Alexandria database"}, "ground_state": {"method": "r²SCAN+rVV10", "program": "our DFT code", "energy_above_hull_meV_per_atom": 40, "magnetic_order": "none"}, "notes_on_the_results": {"notes": ["Aligned by the mean electrostatic potential, HSE06's valence-band top lies 0.21 eV below r²SCAN+rVV10's, and its conduction-band bottom 0.17 eV above r²SCAN+rVV10's, whose gap is 1.12 eV with the supercell's settings. Unless it is said below, a deep level stays put while those edges move, so its depth changes by that edge's shift.", "The level (0/−2) takes more than one electron at once (negative U), and there the charge −1 lies 0.36 eV higher. It isn't known whether the defect can turn positive.", "At a charge of 0, it has 6 S at 2.73 to 2.81 Å, where In had 6 S at 2.60 to 2.74 Å. At a charge of −2, it has 6 S at 2.71 to 2.80 Å and 1 In at 3.25 Å, where In had 6 S at 2.60 to 2.74 Å, and lies 0.3 Å off the site.", "At a charge of +2 it or the atoms near it can rearrange, but the best such structure that was found didn't come out stable: it has 6 S at 2.62 to 2.83 Å, where In had 6 S at 2.60 to 2.74 Å, and lies 0.4 Å off the site, and 2 S atoms have moved 0.9 Å off their sites, and two S have formed a bond of 2.08 Å.", "These energies put the crystal 40 meV per atom above its competing phases of other formulas, so it is taken as level with them, which narrows the chemical potentials' range or fixes them.", "At a charge of −2 the defect can capture a hole from the valence-band top, which frees 1.06 eV. The atoms then move, by 9.6 amu^½ Å in mass-weighted distance, and give 0.60 eV to phonons, so the emission peaks at 0.46 eV. Of that relaxation, 0.07 eV is the correction for the cell's size, mostly for the ions' polarisation beyond it. The motion and its forces are only those within the cell. By the forces that set off that motion, the phonons' mean energy is 20 meV, and so the Huang–Rhys factor is 30. That makes the band 0.26 eV wide at half its height in the cold, and 0.42 eV at 300 K. The two states' parabolas cross 0.09 eV up, which is the classical barrier to capture without light. Any error in HSE06's gap passes into these energies. This capture is at the level (−1/−2), 1.06 eV above the valence-band top and 0.44 eV below the conduction-band bottom. That isn't among the levels above, since the state at a charge of −1 misses being stable by 0.36 eV where it comes nearest. In that state, with one unpaired electron and 58% of the atoms' spin on five As, it has 6 S at 2.70 to 2.80 Å, where In had 6 S at 2.60 to 2.74 Å. Stiff modes rule the phonons' mean energy, so the Huang–Rhys factor is a lower bound. This isn't the light of a transition within Gd's own d or f shells, which wasn't calculated. In our tests in GaN, this method's emission peaks were 0.15 to 0.9 eV too low.", "The 4f electrons of Gd are held in the core, so any band edge, level or trapping that they would bring is left out. But the competing phases have those electrons in the valence. So VASP repeated the finished supercell that way at charges of 0 and −2, with the atoms held and seven more unpaired electrons, and likewise the ferromagnetic metal. That moved the formation energy by +0.18 eV at 0 and +0.17 eV at −2, which the energies and levels here include. The change at 0 is taken to hold at charges of +2 and −1 too, where Gd's own state is much the same. Each charge's spin and structure were chosen with the 4f electrons still in the core. That near the conduction-band bottom, and at so high a charge, (0/−2) may not lie in the gap at all, given the error of the correction for the cell's size.", "The level (0/−2) lies inside r²SCAN's own conduction band, and would leave the gap if it moved with that edge to HSE06's. An electron that might trap itself beside it wasn't sought. Only the nearest neighbours are listed, so longer bonds may be left out.", "With two or more holes, this defect may have a lower structure than the search found, since the atoms around it can then bond or move in more ways than were tried. So the values that this is likeliest to change aren't given, and the others are for the structures that were found."]}, "run_times": {"this_property": ["Our DFT code, r²SCAN single point, 2 runs (10 atoms): 10 s (40 k-points) and 15 s (200 k-points) on 4 vCPUs (AMD EPYC).", "Our DFT code, r²SCAN single point with band energies, 3 runs (10 atoms, 40 k-points): from 10 s (bands at 8 k-points) to 21 s (bands at 63 k-points) on 4 vCPUs (AMD EPYC), summing to 45 s.", "Our DFT code, HSE06 single point with band energies (10 atoms, 100 k-points, bands at 2 k-points): 2.2 min on 16 vCPUs (Intel Xeon).", "Our DFT code, r²SCAN single point with band energies (10 atoms, 135 k-points, bands at 4 k-points): 17 s on 4 vCPUs (Intel Xeon).", "Our DFT code, r²SCAN DFPT Γ-point phonons, permittivity and Born charges with their ground state (10 atoms, 60 k-points, 240-point k-mesh for the density and further k-points of its own for the field's response): 67 s on 16 vCPUs (Intel Xeon).", "pydefect, finite-size charge corrections, 20 runs: 2 to 5 s each on 4 vCPUs, summing to 58 s.", "Its runs, timed or not, include those on the perfect crystal, and any on an element, but not those behind its hull of competing phases."]}}